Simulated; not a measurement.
{"property": "binding energies and charge levels of a defect pair", "host": "zinc-blende BAs", "formula": "BAs", "space_group": "F-43m", "defect": "Si on a site of As next to Si on a site of As", "symbol": "Si_As–Si_As", "method": "The defects' values and the gaps are calculated by DFT, and not measured. The main ones are the hybrid HSE06's, with r²SCAN's beside them where those were obtained. The program is the DFT code, a plane-wave PAW code, at 420 eV, with one mean-value k-point in each supercell. In every functional the cell is held at r²SCAN's lattice, and the host's sites and the distances between them are r²SCAN's. At each charge r²SCAN relaxed many starts in the small cell (sites, bonds made or broken, spins and random moves), and the best of those in the main cell. HSE06 then relaxed the best few at the charges that might be stable, with further starts where a carrier might settle on one atom. In the main cell the lowest states' energies add r²SCAN's change from that k-point to a 2×2×2 mesh. Charged cells have Kumagai and Oba's correction (Phys. Rev. B 89, 195205), by our own code, with the static permittivity. Band edges are the perfect crystal's in the same functional, a hybrid's from a coarse mesh plus r²SCAN's change to a fine one, and they aren't shifted to the measured gap. As a check of the size, r²SCAN's lowest structures were relaxed again in the large cell. There is no spin–orbit coupling, dispersion term or vibrational energy. Each run's spin is collinear and fixed. Open shells with no net spin were tried only on dangling bonds in a covalent crystal, or where some moments had turned over by themselves. Holes on separate anions were mostly tried only with parallel spins, so their net spin is undecided.", "known_error": "Against 60 measured levels of pairs, most of them in Si and none a deep one in an oxide, this method's HSE06 missed by 0.09 eV on average and by at most 0.42, so close levels or spins may be in the wrong order, and 14 of the 60 came out metastable or at or beyond a band's edge. Against 18 measured binding energies HSE06 missed by 0.21 eV on average and by at most 0.74, nearly always binding too strongly. Other functionals' values weren't checked against measurements. Levels in wide-gap oxides and nitrides are probably less sure, since they move with the share of exact exchange. The large cell moved about 95% of r²SCAN's levels and bindings by 0.09 eV or less, though it tends to move a layered host's further. Searching 61 defects again, with three times the random moves, found a lower state in HSE06 for 5 of them, by 0.2 to 0.5 eV, and at 7 of 183 stable charges.", "definitions": "The two parts are nearest neighbours of their kinds of site, and an interstitial lies beside its partner or on an atom beside it. A binding energy is the separate parts' energy less the pair's, so it's positive where they attract. At a fixed charge the parts share it in the cheapest way that their counted states allow, which may leave a hole (h⁺) or an electron (e⁻) to the crystal. At a given Fermi level each has its own stable charge, and electrons come and go at that level. A neutral defect is the lowest of its neutral state and its charged ones with their carriers given to the crystal, at the band's edge or self-trapped. Each charge has the lowest sites, shape and spin that were found for it, so a level may join states on unlike sites. Levels are thermodynamic. Stable charges, structures and unlabelled values are HSE06's. A level at or just beyond an edge is of a localised state, and may lie inside the real gap, above all where HSE06's is too narrow. Another functional's values are for the same charges, from its own valence band, and may lie outside its own gap. They're left out where no such state was obtained in it, or its lowest isn't counted. A state isn't counted if a carrier has over 30% of its weight spread on the far half of the atoms, so shallow, hydrogen-like levels are missing, and such a donor or acceptor shows as charged across the gap. Nor is one in which the host breaks down at an extreme charge, by joining its anions with more holes than the parts bring or by further atoms leaving their sites, though most that have a milder charge's shape do count, as do most pairs with v_O at +2. Such states weren't searched in full. A state's energy is its cell's less the perfect cell's, with its electrons exchanged at the valence band's top and no reservoir for its atoms. Its nearest atoms are in Å from its middle. An atom's moment is the spin in its share of the cell, which can be a neighbour's dangling bond's. A small v is a vacancy.", "notes_with_values_in_HSE06_unless_they_name_another_method": [], "band_gap_eV": {"HSE06": 1.83, "r2SCAN": 1.38}, "binding_energies": {"at_fixed_charge": [{"reaction": "Si_As(-1) + Si_As(-1) + h⁺ → Si_As–Si_As(-1)", "binding_eV": {"HSE06": -0.08}}, {"reaction": "Si_As(-1) + Si_As(-1) → Si_As–Si_As(-2)", "binding_eV": {"HSE06": -0.45, "r2SCAN": -0.44, "r2SCAN_in_the_large_cell": -0.45}}], "by_fermi_level_in_HSE06": [{"fermi_level": "the valence band's top", "reaction": "Si_As(-1) + Si_As(-1) → Si_As–Si_As(-1) + e⁻", "binding_eV": {"HSE06": -0.08}}, {"fermi_level": "mid-gap", "reaction": "Si_As(-1) + Si_As(-1) → Si_As–Si_As(-2)", "binding_eV": {"HSE06": -0.45}}, {"fermi_level": "the conduction band's bottom", "reaction": "Si_As(-1) + Si_As(-1) → Si_As–Si_As(-2)", "binding_eV": {"HSE06": -0.45}}], "between_neutral_defects_in_HSE06": {"binding_eV": {"HSE06": -0.08}, "with_their_carriers_in_the_crystal": ["Si_As–Si_As(-1)", "Si_As(-1)"]}, "further_apart_in_r2SCAN": {"charge": -2, "about": "Some pairings beyond nearest neighbours, on the nearest pair's kinds of site, each relaxed once at its spin, with no search. A negative energy means that it's bound more strongly.", "pairings": [{"sites_apart_Å": 4.78, "energy_above_the_nearest_pair_eV": {"r2SCAN": -0.14}}]}}, "stable_charges_in_HSE06": [-1, -2], "charge_transition_levels": [{"transition": "(-1/-2)", "above_valence_band_eV": {"HSE06": 0.37}, "below_conduction_band_in_HSE06_eV": 1.45}], "parts_alone": {"Si_As": {"stable_charges_in_HSE06": [-1], "charge_transition_levels": []}}, "states": [{"method": "HSE06, with r²SCAN's change to the finer mesh in its energy", "charge": -1, "stable_for_fermi_levels_eV": [0.0, 0.37], "net_spin_μB": 1, "structure": "One Si lies on a 4-fold site of As, with 4 B at 2.03 to 2.07 Å. One Si lies on a 4-fold site of As, with 4 B at 2.03 to 2.07 Å. Those two atoms are 3.33 Å apart. Its largest moments, in μB, are 0.12 on B.", "energy_eV": {"HSE06": 8444.403}, "of_which_Kumagai_Oba_correction_eV": 0.25, "nearest_atoms": ["Si -1.18 0.00 -1.18", "Si 1.18 0.00 1.18", "B -2.37 1.16 -0.02", "B 0.01 1.16 2.36", "B 2.36 1.16 0.01", "B -0.02 1.16 -2.37", "B 0.00 -1.21 -0.01", "B 2.36 -1.21 2.36", "B -2.37 -1.21 -2.37"]}, {"method": "HSE06, with r²SCAN's change to the finer mesh in its energy", "charge": -2, "stable_for_fermi_levels_eV": [0.37, 1.83], "net_spin_μB": 0, "structure": "One Si lies on a 4-fold site of As, with 4 B at 2.03 to 2.04 Å. One Si lies on a 4-fold site of As, with 4 B at 2.03 to 2.04 Å. Those two atoms are 3.35 Å apart.", "energy_eV": {"HSE06": 8444.777}, "of_which_Kumagai_Oba_correction_eV": 0.727, "nearest_atoms": ["Si -1.18 0.00 -1.18", "Si 1.18 0.00 1.18", "B 0.00 -1.15 0.00", "B -2.37 1.19 -0.02", "B 0.02 1.19 2.37", "B 2.37 -1.16 2.37", "B -2.37 -1.16 -2.37", "B -0.02 1.19 -2.37", "B 2.37 1.19 0.02"]}], "search": {"charges_tried": [-4, -3, -2, -1, 0], "r2SCAN_relaxations_in_the_small_cell": 238, "r2SCAN_relaxations_in_the_main_cell": 5, "HSE06_relaxations": 2}, "host_crystal": {"lattice": "relaxed in r²SCAN", "primitive_cell_Å": ["2.3919 -2.3919 0.0000", "-2.3919 0.0000 -2.3919", "2.3919 2.3919 0.0000"], "atoms_Å": ["B 0.0000 0.0000 0.0000", "As 1.1960 -1.1960 -1.1960"], "static_permittivity_in_r2SCAN_xx_yy_zz": [9.4, 9.4, 9.4], "supercells": {"small": {"atoms": 64, "nearest_image_Å": 9.6}, "main": {"atoms": 216, "nearest_image_Å": 14.4, "matrix": [[-3, 0, 3], [-3, 0, -3], [-3, -6, -3]], "k_point": [0.23, -0.23, -0.25]}, "large": {"atoms": 512, "nearest_image_Å": 19.1}}}, "run_times": ["search of many r²SCAN relaxations, four at a time, in the small cell, 7 runs (64 atoms): 285 to 1,258 s each on 16 vCPUs (AMD EPYC).", "r²SCAN relaxation, in the main cell, 7 runs: 4 to 7 s each on one H100.", "HSE06 band edges, in the primitive cell (2 atoms): 8 s on 32 vCPUs (AMD EPYC).", "r²SCAN band edges, in the primitive cell, 2 runs (2 atoms): 6 to 22 s each on 32 vCPUs (AMD EPYC).", "HSE06 relaxation, in the main cell, 3 runs: 8 to 18 s each on one H100.", "r²SCAN single point, in the main cell on 2×2×2 k-points, 6 runs: 6 to 10 s each on one H100.", "r²SCAN single point, in the main cell, 2 runs: 4 to 5 s each on one H100.", "r²SCAN relaxation, in the large cell, 3 runs: 9 to 17 s each on one H100."]}